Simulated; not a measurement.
{"what": "The least recoil energy that knocks AlF₂ off a surface, as in sputtering and in the ion step of plasma atomic layer etching", "surface": "a rearranged form of amorphous Al₂O₃ with OH, then modified (added HF: 8 in the cell, or 7.2 per nm²)", "kick": "It's given to the group AlF₂, led by its Al, along the outward normal. All its atoms get the same velocity, whereas a real collision usually hits one. Of a recoil of the Al alone, only 42% would be the motion of the group as a whole, so its threshold could be quite different.", "series": "Other records change the material, its ending, the modifier, its coverage, the kicked atoms or the angle.", "method": "Born–Oppenheimer molecular dynamics in plane-wave PAW DFT, with r²SCAN in VASP, a cutoff of 400 eV and no dipole correction. It has Γ alone, Gaussian smearing of 0.08 eV, whose free energy it follows, and the PAW files Al, F, H and O.", "search": "The kicked atoms are given one common velocity, and the rest start still, at 0 K. Velocity Verlet moves them on VASP's forces, with no thermostat and a time step that keeps each move under about 0.1 Å. As bonds stretch, the electrons are solved again from spin-polarised starts, and a lower state is taken. A trial near the threshold then goes back to about where that state became the lower. The energy that it still gains is added to the outward motion of the kicked atoms and their ligands. A trial ends once the leading atom has turned back, or has come clear, with whatever it carries, by 2.5 Å more than the covalent radii's sum and at least 4 Å, or by 0.8 Å less once it's over the whole slab and pulled by under 0.2 eV/Å. One that does neither in 1.6 ps or 700 steps, or that nears the slab's next image, counts as not leaving. One that is clear counts as leaving if it has energy to spare. That is its kinetic energy along the normal, less the binding that remains and the numerical drift of the total energy, of which a hot molecule, or one with atoms that weren't kicked, is charged only its rise's share. The binding comes from the slab and the fragment calculated apart, each neutral and as it stands. Kicks are tried until one that takes it off and one that doesn't lie within 6%. That assumes that a stronger kick never does less, which can fail where the atom runs into others or can take them with it. Where that seemed likely, a weaker kick was tried too.", "limits": "This is one site and one direction, and counts only the first flight. What leaves is taken to be neutral, and the electrons stay in their lowest state that was found. Their total spin is free to change, which a real flight may be too quick for, and would then cost more. There are no vibrations, which would spread the threshold, and no spin–orbit coupling, which would lower it for a heavy open-shell atom. It isn't the ion energy at which sputtering begins, since an ion passes on only part of its energy, and that has to be turned outwards.", "check_against_measurements": "Three thresholds in r²SCAN were checked against electron-beam damage. A threshold's largest part is the energy to free an atom, which was checked by 24 elements' cohesive energies, without zero-point or spin–orbit terms. In r²SCAN those are a mean of 0.36 eV (6%) off, and the differences between elements 0.51 eV (25%), of which 94% have the right sign. The three thresholds meet the marks that were set beforehand, and those differences miss theirs, of 20%. Neither check has a surface of this sort, so it's unchecked.", "slab": "Al₃₆F₈H₂₂O₆₁, over 111 Å². The slab was cut from a glass that the learned potential PET-MAD-S 1.6 quenched from the melt, and that r²SCAN+rVV10 relaxed to zero stress. Its lower part is held, and carries three split water molecules. That potential placed the water, and annealed the slab, and r²SCAN+rVV10 then chose among several forms. This is one patch of 1.1 nm² of one glass, whose sites differ from each other and from other patches'. All that, and any count in its name, describes the surface as it was first made. A further search with nothing added, on learned potentials and then in DFT, found a rearranged form, which is the start here. Its energy against the first, in eV a cell, is -0.96 in r²SCAN+rVV10, -0.97 in RPBE and -1.06 in rev-vdW-DF2. Back bonds broken: 7 Al–O. New ones: 8 Al–O. It has 2 fewer OH and 1 more H₂O. Some H has gone into the slab, down to 3.7 Å under its top cation. A real surface needn't have this form. The modified layer is the lowest, in r²SCAN+rVV10 in our DFT code, of those that learned potentials proposed after 12,275 trial structures. A plasma leaves a layer that is less ordered, and often thicker. Its lattice is r²SCAN+rVV10's, from our DFT code. Its free atoms were relaxed in r²SCAN in VASP, to a largest force of 0.04 eV/Å.", "threshold_in_r²SCAN": {"eV": 11.0, "between_eV": [10.69, 11.28], "found": "as the middle of those two kicks, to within 2.7%", "the_Al_leaves_just_above_it_as": "AlF₃"}, "doubts": ["Some of these results are doubtful; see the notes after them."], "the_kicked_atoms": {"about": "In r²SCAN, before the kick. Bonds are judged by distance, up to 1.25 times the covalent radii's sum, but none is counted between a compound's cations, and only one for an H on a non-metal. Bader's charges scatter by about 0.1 e between like atoms.", "kicked_mass_Da": 65.0, "depth_of_the_Al_under_the_highest_atom_Å": 1.99, "bonds_to_the_rest_Å": {"Al–O": [1.79], "Al–F": [1.81, 1.88]}, "bonds_within_the_group_Å": {"Al–F": [1.67, 1.74]}, "Bader_charges_e": {"the_kicked_Al": 2.52, "the_whole_group": 0.82, "mean_of_the_atoms_that_hold_it": {"F": -0.88, "O": -1.64}}, "the_slab's_gap_on_these_k_points_eV": 4.69}, "frozen_removal_energy": {"about": "The energy to take the kicked atoms far away with every atom frozen, theirs and the slab's, as single points on the r²SCAN structure. The slab and the free atoms are each neutral, and each the lowest that a few starting spins led to. The other methods start from r²SCAN's electronic states, and only rVV10 has long-range dispersion. Nothing relaxes, so it's more than a desorption energy.", "eV": {"r²SCAN": 9.59, "r²SCAN+rVV10": 9.83, "PBEsol": 9.2, "RPBE": 7.88, "HSE06": 9.43}, "the_methods": "agree that it costs energy", "spread_eV": 1.95, "spread_%_of_r²SCAN's": 20.3, "moments_in_r²SCAN_μB": {"free AlF₂": 1, "the slab that is left": 1.0}}, "trials_in_r²SCAN": [{"kick_eV": 9.267, "outcome": "the Al turned back", "after_fs": 818, "steps_calculated": 571, "highest_rise_of_the_group's_centre_Å": 7.3, "drift_of_the_total_energy_%_of_the_kick": 15.5}, {"kick_eV": 10.69, "outcome": "AlF₄ comes clear, but would fall back", "after_fs": 441, "steps_calculated": 300, "highest_rise_of_the_group's_centre_Å": 6.67, "binding_that_remains_eV": 4.82, "spare_eV": -4.65, "drift_of_the_total_energy_%_of_the_kick": 5.6}, {"kick_eV": 11.28, "outcome": "AlF₃ leaves", "after_fs": 199, "steps_calculated": 141, "highest_rise_of_the_group's_centre_Å": 5.49, "binding_that_remains_eV": 0.19, "spare_eV": 1.32, "drift_of_the_total_energy_%_of_the_kick": 3.8}, {"kick_eV": 13.73, "outcome": "AlF₃ leaves", "after_fs": 113, "steps_calculated": 78, "highest_rise_of_the_group's_centre_Å": 4.62, "kinetic_energy_along_the_normal_eV": 4.95, "binding_that_remains_eV": 0.08, "spare_eV": 4.75, "drift_of_the_total_energy_%_of_the_kick": 1.3}], "the_slowest_flight_that_left": {"about": "In r²SCAN, after the kick of 11.28 eV. The rise, the kinetic energy and the pull are along the normal, for the centre of mass of the kicked atoms with any ligands that hung on them, less any that have broken away. Their moment is that within the PAW spheres, which hold only part of it.", "columns": ["fs", "rise_Å", "kinetic_energy_eV", "the_cell's_potential_energy_eV", "pull_back_eV_per_Å", "moment_μB"], "rows": [[10.3, 0.58, 9.53, 1.62, 4.8, 0.0], [19.3, 1.03, 7.28, 3.31, 5.02, 0.0], [31.3, 1.53, 4.88, 4.69, 4.34, 0.0], [46.3, 2.04, 2.98, 5.36, 2.93, 0.0], [62.8, 2.5, 2.64, 5.64, -0.23, 0.0], [82.3, 3.01, 1.85, 6.3, 1.93, 0.0], [104.8, 3.52, 1.98, 6.55, -1.02, 0.0], [125.8, 4.01, 1.56, 6.62, 1.13, 0.0], [149.8, 4.53, 1.6, 5.74, 0.86, 0.0], [173.54, 5.01, 1.41, 6.19, -1.84, 0.0]], "hardest_pull_eV_per_Å": 5.09, "at_a_rise_of_Å": 0.96, "as_AlF₃_comes_clear": {"angle_from_the_normal_deg": 15, "kinetic_energy_of_its_sideways_motion_eV": 0.13, "kinetic_energy_of_its_rotation_and_vibration_eV": 1.46, "kinetic_energy_of_the_slab_eV": 2.24, "largest_move_of_an_atom_of_the_slab_Å": 3.16}}, "tests_of_the_method": {"The frozen removal energy in r²SCAN on a shifted 2×2 mesh": {"eV": 9.59, "difference_eV": 0.0, "difference_%": 0.0}}, "structure": {"about": "In Å, with atoms counted from 0.", "cell": [[10.363, 0.0, 0.0], [-0.074, 10.699, 0.0], [0.0, 0.0, 27.1]], "symbols": ["Al", "Al", "O", "O", "O", "Al", "O", "Al", "O", "O", "O", "Al", "O", "O", "O", "Al", "O", "Al", "Al", "Al", "Al", "O", "O", "O", "O", "Al", "O", "O", "O", "Al", "O", "Al", "O", "Al", "Al", "O", "O", "O", "O", "Al", "O", "O", "Al", "O", "H", "H", "O", "H", "H", "O", "H", "H", "Al", "Al", "O", "O", "O", "O", "O", "Al", "O", "Al", "Al", "O", "O", "Al", "O", "Al", "Al", "Al", "O", "Al", "O", "O", "Al", "O", "O", "Al", "Al", "O", "Al", "O", "Al", "Al", "Al", "Al", "Al", "O", "O", "O", "O", "O", "O", "O", "O", "O", "O", "O", "O", "O", "O", "O", "O", "H", "H", "H", "H", "H", "H", "H", "H", "H", "H", "F", "H", "F", "H", "F", "F", "H", "H", "H", "F", "F", "F", "H", "F"], "positions": [[1.776, 5.05, 4.104], [1.059, 2.227, 4.485], [7.309, 9.059, 3.923], [9.895, 2.857, 3.856], [2.843, 6.349, 4.106], [8.641, 10.293, 4.097], [2.407, 3.369, 4.13], [9.449, 4.684, 4.081], [7.394, 1.112, 4.008], [9.609, 8.793, 4.656], [0.419, 4.942, 5.326], [3.141, 7.388, 5.432], [5.21, 2.731, 4.013], [3.776, 9.044, 5.201], [1.708, 0.529, 4.281], [8.071, 7.672, 4.858], [9.387, 0.712, 5.424], [8.473, 2.212, 4.85], [3.864, 3.176, 5.336], [5.698, 9.097, 4.78], [2.936, 10.63, 5.5], [1.593, 7.613, 6.329], [4.031, 1.361, 5.509], [7.882, 4.029, 4.639], [8.667, 6.339, 3.703], [10.305, 8.272, 6.16], [9.011, 7.104, 6.36], [6.329, 7.542, 5.528], [4.096, 6.629, 6.674], [0.954, 4.024, 6.782], [0.801, 2.328, 6.245], [0.226, 0.58, 6.739], [2.728, 4.054, 6.619], [5.694, 1.061, 4.626], [6.879, 4.149, 6.114], [1.936, 10.629, 6.955], [9.971, 9.604, 7.252], [5.972, 10.427, 5.972], [5.134, 4.168, 6.174], [5.875, 6.843, 7.183], [7.274, 5.504, 7.122], [7.605, 2.534, 6.503], [4.009, 4.947, 7.604], [0.467, 5.129, 2.828], [0.559, 4.656, 2.0], [9.216, 6.821, 3.071], [5.081, 10.394, 3.52], [5.632, 10.403, 2.731], [5.85, 3.325, 3.611], [9.748, 10.666, 2.761], [9.607, 0.713, 2.198], [1.074, 0.032, 3.696], [8.96, 5.988, 7.756], [1.775, 7.212, 8.047], [9.99, 4.498, 7.863], [5.298, 5.785, 8.603], [2.585, 5.77, 8.661], [9.769, 1.288, 8.252], [0.078, 7.061, 8.499], [5.964, 10.07, 7.703], [4.14, 3.366, 8.629], [10.224, 4.281, 9.657], [2.759, 10.369, 8.508], [8.604, 5.675, 9.647], [2.398, 8.647, 8.906], [9.102, 9.98, 8.792], [6.172, 8.325, 8.179], [7.994, 1.743, 8.028], [6.153, 2.67, 10.539], [0.484, 1.654, 9.863], [4.534, 10.513, 8.692], [4.81, 6.875, 11.96], [2.122, 11.7, 9.422], [6.837, 2.537, 9.001], [3.038, 2.593, 9.864], [3.146, 4.057, 11.061], [8.569, 8.466, 9.651], [6.834, 8.261, 9.821], [2.47, 8.441, 10.673], [7.587, 0.0, 8.277], [8.835, 2.874, 12.179], [-0.854, 2.867, 10.514], [2.348, 5.476, 10.388], [4.769, 0.045, 10.711], [6.936, 11.592, 13.124], [9.868, 7.106, 10.242], [7.598, 5.708, 11.147], [1.308, 12.545, 11.664], [10.979, 5.591, 10.622], [3.247, 6.898, 11.098], [3.408, -0.9, 11.186], [7.154, 2.154, 11.866], [8.163, 4.571, 12.433], [8.844, 6.936, 11.812], [1.364, 3.273, 9.389], [14.597, -0.492, 15.102], [4.591, 1.825, 10.614], [-0.082, 9.705, 12.92], [6.313, 6.982, 10.965], [9.944, 10.728, 10.248], [0.759, 8.228, 11.048], [6.192, 9.703, 10.636], [12.614, 10.752, 13.364], [2.83, -0.38, 12.623], [5.967, 5.181, 8.945], [-0.916, 10.038, 13.28], [0.397, 8.666, 11.872], [8.612, 7.714, 12.331], [15.338, 0.143, 15.114], [8.847, 5.044, 12.936], [1.704, 11.881, 12.298], [-0.336, 10.306, 11.122], [0.713, 10.146, 13.329], [7.584, 10.009, 12.785], [11.274, 13.256, 12.242], [4.861, 5.365, 12.704], [14.923, -1.24, 14.575], [8.704, 12.189, 13.376], [10.299, 3.395, 12.993], [4.964, 2.883, 8.426], [13.323, 0.012, 14.135], [6.662, 9.74, 11.508], [6.312, 4.427, 10.742], [5.326, 11.061, 12.48], [4.856, 8.106, 13.09], [3.797, 4.197, 11.773], [6.421, 11.828, 14.699]], "held_atoms": [0, 1, 2, 3, 4, 5, 6, 7, 8, 9, 10, 11, 12, 13, 14, 15, 16, 17, 18, 19, 20, 21, 22, 23, 24, 25, 26, 27, 28, 29, 30, 31, 32, 33, 34, 35, 36, 37, 38, 39, 40, 41, 42, 43, 44, 45, 46, 47, 48, 49, 50, 51], "kicked_atoms": [84, 113, 126], "direction_of_the_kick": [0, 0, 1], "moves_of_over_0.2_Å_by_the_end_of_the_trial_at_11.28_eV": {"O 73": [0.1, 0.18, -0.04], "Al 80": [-0.25, -0.21, -0.16], "Al 83": [-0.04, -0.03, -0.24], "Al 84": [-0.28, -0.37, 5.46], "O 87": [-0.05, -0.24, 0.16], "O 91": [-0.04, -0.2, -0.1], "O 92": [0.18, -0.11, -0.05], "O 95": [1.13, 0.2, 0.18], "O 97": [-0.66, 0.22, -0.17], "O 100": [-0.03, 0.15, 0.14], "O 102": [0.19, -0.33, 0.17], "H 103": [0.33, -0.25, 0.26], "H 105": [-0.75, -0.48, -0.62], "H 106": [-0.07, 0.26, 0.03], "H 107": [-0.23, -0.06, -0.19], "H 108": [0.45, -1.06, -0.57], "H 110": [0.11, -0.3, -0.11], "H 111": [-0.23, 0.21, 0.08], "H 112": [-1.59, 0.31, 0.22], "F 113": [-0.87, 0.59, 7.34], "H 114": [-0.28, -0.69, 0.29], "H 116": [1.07, 1.81, 0.38], "F 117": [-0.85, -1.13, 4.0], "F 118": [-0.73, -1.26, 0.26], "H 119": [0.2, 0.05, -0.05], "H 120": [0.04, -0.14, 0.23], "H 121": [0.13, -0.28, -0.09], "F 123": [2.19, -2.26, -0.29], "F 124": [-0.39, -0.21, 0.32], "F 126": [-0.65, 0.77, 3.69]}}, "notes_on_the_results": {"doubts": ["At 10.69 eV, AlF₄ came clear with no moment, though it has an odd number of electrons when neutral. So it's probably an ion there, and the binding that remains, 4.82 eV (45% of the kick), includes the cost of making it neutral. As an ion, it may leave after a weaker kick."]}, "run_times": ["r²SCAN relaxation in VASP (127 atoms): 427 s on 32 vCPUs (AMD EPYC).", "single point in VASP (r²SCAN), 7 runs (122 to 127 atoms): 78 to 386 s each on 32 vCPUs (AMD EPYC, Intel Xeon).", "single points of a free atom or molecule in VASP, in several spin states (r²SCAN), 4 runs (3 to 5 atoms): 48 to 273 s each on 16 vCPUs (AMD EPYC).", "a leg of a r²SCAN trajectory in VASP, 11 runs (127 atoms): 171 to 4,567 s each on 32 vCPUs (AMD EPYC).", "single points in VASP (r²SCAN, r²SCAN+rVV10, PBEsol, RPBE), 2 runs (124 to 127 atoms): 137 to 351 s each on 32 vCPUs (AMD EPYC, Intel Xeon).", "single points of a free atom or molecule in VASP, in several spin states (r²SCAN, r²SCAN+rVV10, PBEsol, RPBE) (3 atoms): 106 s on 16 vCPUs (Intel Xeon).", "r²SCAN single point in VASP, with Bader's charges by critic2 (127 atoms): 134 s on 32 vCPUs (AMD EPYC).", "single points in VASP (r²SCAN, HSE06), 2 runs (124 to 127 atoms): 478 to 923 s each on 32 vCPUs (AMD EPYC, Intel Xeon).", "single points of a free atom or molecule in VASP, in several spin states (r²SCAN, HSE06) (3 atoms): 69 s on 16 vCPUs (Intel Xeon)."]}